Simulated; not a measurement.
{"formula": "NdMgGa", "space_group": "P-62m", "property": "orbital make-up of the electronic states", "method": {"name": "r²SCAN, with Löwdin's projections of the states", "program": "our DFT code", "known_error": "In our tests on 61 crystals, our DFT code and VASP agreed within 0.05 eV on a centre and 1 point on a share nine times in ten, but another choice of orbitals often changes a share by 10 to 60% of itself, and typically moves a centre by 0.1 eV, or by 0.3 for an early metal's d and 0.7 for a metal's p."}, "notes": ["Our DFT code projects the states on free atoms' orbitals, made orthogonal by Löwdin's method, and our own script averages over energy, so counts and shares are approximate.", "A shell's centre is the mean energy of the middle 80% of its filled states, over all its element's atoms, and its marks are the means around their 10% and 90% points. Its count includes its share of the bonds, so a formally empty shell has one too.", "Energies are from the Fermi level, and states are counted down to −17 eV. A shell may have gaps between its marks, so its centre is a mean and needn't be a level. Weight in a distant band can pull a mark far out, and the centre too.", "Densities of states are of both spins, and are converged to about 5%, except beside narrow peaks and in dips. Those at the Fermi level are averaged over about 0.1 eV, so beside a steep edge they take in its tail.", "The rest of the states lies in shells that aren't named, such as most elements' outer s, or in no orbital, as between the atoms. Most metals' empty p shells aren't projected on, so their neighbours' counts and shares take in part of that weight.", "The d shell of Nd is wide enough to take in part of the neighbours' states, so its weight in the filled states and at the Fermi level can be too high.", "The remaining notes are on the crystal's structure and ground state.", "Nd is calculated as trivalent, with its 4f electrons held in the core, so their moment and levels are left out. Its PAW file is pslibrary's, regenerated with an added f projector that was set by agreement with VASP."], "structure": {"cell": {"a": 7.453, "c": 4.531}, "sites": [["Nd", "3f", 0.423, 0, 0], ["Mg", "3g", 0.7579, 0, 0.5], ["Ga", "1a", 0, 0, 0], ["Ga", "2d", "1/3", "2/3", 0.5]], "relaxed_in": "r²SCAN", "starting_structure": "a measured one from the Crystallography Open Database"}, "values": {"filled_shells": {"Nd 5d": {"electrons_per_atom": 2.3, "centre_eV": -1.76, "lower_mark_eV": -5.3, "upper_mark_eV": -0.5}, "Ga 4s": {"electrons_per_atom": 1.3, "centre_eV": -6.27, "lower_mark_eV": -7.3, "upper_mark_eV": -3.7}, "Ga 4p": {"electrons_per_atom": 2.9, "centre_eV": -1.7, "lower_mark_eV": -3.6, "upper_mark_eV": -0.6}}, "states_at_the_fermi_level_per_eV_per_atom": 0.11, "mean_states_per_eV_per_atom_in_ranges_from_the_fermi_level": {"−1.5 to 0 eV": 0.69, "−0.3 to 0 eV": 0.16, "0 to 0.3 eV": 0.32, "0 to 1.5 eV": 0.62}, "shares_at_the_fermi_level_percent": {"Nd 5d": 61, "Ga 4p": 25, "Ga 4s": 1, "the rest": 13}, "states_at_the_fermi_level_per_eV_per_atom_of_its_element": {"Nd 5d": 0.21, "Ga 4s": 0.002, "Ga 4p": 0.087}}, "ground_state": {"method": "r²SCAN", "program": "our DFT code", "energy_above_hull_meV_per_atom": 0, "magnetic_order_without_4f_moments": "none"}, "notes_on_the_results": {"notes": ["Within 1.5 eV of the Fermi level the density of states, per eV and atom and averaged over about 0.1 eV, is highest (1.16) at −1.05 eV. It stays above half of that from −1.63 to −0.43 eV, which reaches beyond those 1.5 eV. Within 1.5 eV of the Fermi level it is lowest (0.089) at −0.05 eV."]}, "run_times": {"this_property": ["Our DFT code, r²SCAN single point with density of states (9 atoms, 288 k-points, 1,500-point k-mesh for the density of states): 23 s on 16 vCPUs (AMD EPYC)."]}}